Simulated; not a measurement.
{"formula": "C11H8CdClN3S", "space_group": "P-1", "property": "refractive index and optical absorption", "method": {"name": "r²SCAN+rVV10 by independent particles, moved to HSE06's gap, without excitons, local fields, phonons or spin–orbit coupling", "program": "dft", "known_error": "In our tests on 54 crystals with direct gaps over 1.2 eV, it missed the refractive index measured below the gap by 3% on average, while Abbe numbers were about a quarter too high, and absorption near the edge was often only half the measured."}, "notes": ["Local fields would lower the index and the absorption most for light polarised perpendicular to its chains.", "The onsets share the error of HSE06's gap. In our tests on 150 semiconductors to which it gave 1 to 4 eV, HSE06 missed the measured gap by 0.3 eV on average, and was up to about 1 eV too narrow in ionic ones.", "Coordinates of k are in the reciprocal axes of the conventional cell.", "The remaining notes are on the crystal's structure and ground state.", "The gap in r²SCAN+rVV10 is typically 20 to 30% too narrow, by our tests."], "values": {"refractive_index_at_long_wavelengths": 1.88, "electronic_permittivity": 3.52, "refractive_index_at_589_nm": 1.94, "refractive_index_at_589_nm_by_polarisation": {"at 20° from a": 1.72, "at 18° from c": 1.91, "at 37° from b": 2.16}, "birefringence_at_long_wavelengths": 0.374, "birefringence_at_589_nm": 0.444, "abbe_number": 17, "onset_of_direct_absorption_at_1_per_μm_eV": 3.72, "onset_above_band_gap_eV": 0.12, "onset_of_direct_absorption_at_10_per_μm_eV": 3.98, "direct_absorption_at_589_nm_per_μm": 0, "efficiency_of_an_ideal_solar_cell_0.5_μm_thick_by_direct_absorption_percent": 0.5}, "structure": {"cell": {"a": 7.56, "b": 9.268, "c": 9.466, "alpha": 104.42, "beta": 105.48, "gamma": 105.06}, "sites": [["Cd", "2i", 0.0216, 0.2917, 0.4163], ["C", "2i", 0.0567, 0.3059, 0.0907], ["C", "2i", 0.1064, 0.8455, 0.9543], ["C", "2i", 0.1085, 0.3643, 0.9798], ["C", "2i", 0.2123, 0.9397, 0.1101], ["C", "2i", 0.2211, 0.0188, 0.4836], ["C", "2i", 0.2723, 0.4999, 0.0287], ["C", "2i", 0.2767, 0.0348, 0.8735], ["C", "2i", 0.3171, 0.5117, 0.2903], ["C", "2i", 0.352, 0.0869, 0.1461], ["C", "2i", 0.3807, 0.5747, 0.1866], ["C", "2i", 0.3835, 0.1365, 0.0255], ["N", "2i", 0.1425, 0.8931, 0.8386], ["N", "2i", 0.1598, 0.3815, 0.244], ["N", "2i", 0.2056, 0.1425, 0.4882], ["H", "2i", 0.0242, 0.3061, 0.8563], ["H", "2i", 0.1859, 0.8996, 0.2028], ["H", "2i", 0.2991, 0.0661, 0.775], ["H", "2i", 0.3116, 0.5435, 0.9411], ["H", "2i", 0.3944, 0.5672, 0.4153], ["H", "2i", 0.4349, 0.1618, 0.2666], ["H", "2i", 0.4903, 0.2512, 0.0497], ["H", "2i", 0.5121, 0.6789, 0.2316], ["S", "2i", 0.2512, 0.8492, 0.477], ["Cl", "2i", 0.2278, 0.547, 0.6512]], "relaxed_in": "r²SCAN+rVV10", "starting_structure": "a measured one from the Crystallography Open Database"}, "ground_state": {"method": "r²SCAN+rVV10", "program": "dft", "energy_above_hull_meV_per_atom": 235, "magnetic_order": "none"}, "notes_on_the_results": {"notes": ["Every transition is moved up by 0.83 eV, which makes the least direct gap 3.69 eV, as in HSE06. The band gap in HSE06 is 3.59 eV, and without phonons nothing is absorbed between the two.", "The transition across r²SCAN+rVV10's least direct gap, at a point near k = (−0.39, 0.46, 0.06), is forbidden or nearly so: its Kane energy 2|p|²/m is under 0.01 eV. The first transition at that point whose mean Kane energy is 1 eV or more lies 0.87 eV higher.", "Some polarisation reaches 1 per μm at 3.70 eV, and at 3.98 eV all of them do, a spread of 0.29 eV. The first polarisation lies nearly perpendicular to the ac plane and the last at 35° from a, 74° apart.", "Up to 11 eV, the mean ε₂, smoothed, has peaks of 3.0 at 4.3 eV, 6.1 at 6.6 eV, 1.8 at 8.1 eV and 2.0 at 9.8 eV.", "The remaining notes are on the crystal's structure and ground state.", "Its volume ends 5% smaller than in the measured structure from which it began. The calculation leaves out thermal and zero-point expansion."]}, "run_times": {"this_property": ["HSE06 single point with band energies (50 atoms, 18 k-points, bands at 7 k-points): 43 s on 32 vCPUs (AMD EPYC).", "r²SCAN+rVV10 single point with independent-particle optics, 2 runs (50 atoms, 36 k-points): 28 s (1 k-point for the optics, 74 empty bands) and 7.2 min (132 empty bands) on 16 vCPUs (AMD EPYC).", "Together these used 2.4 vCPU-hours."]}}